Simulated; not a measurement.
{"formula": "IrSbSe4", "space_group": "C2/m", "property": "Seebeck coefficient against doping and temperature", "of": {"carriers": "holes"}, "method": {"name": "Boltzmann equation at a constant relaxation time, on HSE06's bands with spin–orbit coupling, as our own script fitted them to its levels and r²SCAN's", "program": "The DFT code and BoltzTraP2 26.3.1", "known_error": "In our tests on 16 doped crystals with gaps under 1 eV in r²SCAN, it missed 66 measured coefficients by 20 μV/K in the median, and nine in ten by under 70."}, "notes": ["BoltzTraP2 interpolated the bands from 535 k-points that symmetry leaves distinct, and misses further points near the edges by about 1 meV.", "Each mass is that of one parabolic band with as many holes and the same conductivity or Seebeck coefficient. Those are of the holes alone, and count the undoped crystal's own among them.", "The values without an axis are for grains of all orientations side by side. In so low a symmetry the axes are the conductivity's principal ones, which are found anew at each doping and temperature.", "While one sign of carrier conducts, the coefficient depends on how the relaxation time changes with energy, and not on its length. The second set of values has scattering in proportion to the density of states, which in doped crystals missed measurements by more, nearly always falling short, and sometimes had the wrong sign.", "Doping only moves the Fermi level in the static crystal's bands, which is crude at 10²¹ per cm³. Phonon drag and polarons are left out, and whether the crystal can be so doped or so heated isn't calculated.", "The remaining notes are on the crystal's structure and ground state.", "Without spin–orbit coupling, a narrow gap in r²SCAN+rVV10 of a compound of Sb, Te, Hg or Tl can be too wide as well as too narrow."], "caution": "Some of these results are doubtful; see the notes after them.", "structure": {"cell": {"a": 13.192, "b": 3.764, "c": 6.516, "beta": 117.69}, "sites": [["Ir", "2a", 0, 0, 0], ["Sb", "2d", 0, 0.5, 0.5], ["Se", "4i", 0.1271, 0, 0.8128], ["Se", "4i", 0.3846, 0, 0.742]], "relaxed_in": "r²SCAN+rVV10", "starting_structure": "a calculated one from the Alexandria database"}, "values": {"net_doping_per_cm3": [1e+18, 1e+19, 1e+20, 1e+21], "seebeck_coefficient_microvolt_per_K": {"300 K": [479, 284, 111, 43], "600 K": [573, 376, 191, 82], "900 K": [428, 441, 256, 118]}, "seebeck_coefficient_with_scattering_by_density_of_states_microvolt_per_K": {"300 K": [432, 238, 72, -6], "600 K": [514, 317, 130, 1], "900 K": [494, 368, 177, 23]}, "seebeck_coefficient_by_axis_microvolt_per_K": {"best conducting": {"300 K": [473, 278, 103, 19], "600 K": [556, 359, 170, 44], "900 K": [475, 411, 221, 73]}, "second": {"300 K": [492, 297, 124, 74], "600 K": [598, 401, 217, 132], "900 K": [394, 472, 288, 175]}, "third": {"300 K": [532, 335, 156, 58], "600 K": [660, 463, 275, 104], "900 K": [298, 534, 350, 138]}}, "conductivity_over_relaxation_time_1e18_per_ohm_m_s": {"300 K": [0.056, 0.55, 4.9, 30], "600 K": [0.046, 0.46, 4.2, 28], "900 K": [0.057, 0.38, 3.6, 26]}, "conductivity_over_relaxation_time_by_axis_1e18_per_ohm_m_s": {"best conducting": {"300 K": [0.14, 1.3, 11, 45], "600 K": [0.1, 1.0, 9.1, 42], "900 K": [0.11, 0.76, 6.9, 37]}, "second": {"300 K": [0.022, 0.22, 2.1, 25], "600 K": [0.021, 0.21, 2.0, 24], "900 K": [0.032, 0.2, 1.9, 23]}, "third": {"300 K": [0.0096, 0.099, 1.2, 20], "600 K": [0.014, 0.14, 1.5, 19], "900 K": [0.031, 0.18, 1.9, 18]}}, "undoped_seebeck_coefficient_microvolt_per_K": {"600 K": 182, "900 K": 119}, "undoped_seebeck_coefficient_with_scattering_by_density_of_states_microvolt_per_K": {"600 K": 588, "900 K": 424}, "undoped_seebeck_coefficient_by_axis_microvolt_per_K": {"best conducting": {"600 K": 436, "900 K": 263}, "second": {"600 K": -37, "900 K": -172}, "third": {"600 K": -417, "900 K": 59}}, "undoped_conductivity_over_relaxation_time_1e18_per_ohm_m_s": {"600 K": 0.00098, "900 K": 0.04}, "undoped_conductivity_over_relaxation_time_by_axis_1e18_per_ohm_m_s": {"best conducting": {"600 K": 0.0018, "900 K": 0.067}, "second": {"600 K": 0.00057, "900 K": 0.028}, "third": {"600 K": 0.00056, "900 K": 0.024}}, "undoped_carriers_of_each_sign_per_cm3": {"600 K": 1.3e+16, "900 K": 6.5e+17}, "fermi_level_below_the_valence_band_top_eV": {"300 K": [-0.08, -0.02, 0.07, 0.29], "600 K": [-0.22, -0.1, 0.03, 0.27], "900 K": [-0.37, -0.21, -0.02, 0.23]}, "conductivity_mass_in_electron_masses": {"300 K": [0.5, 0.51, 0.58, 0.94], "600 K": [0.61, 0.62, 0.67, 0.99], "900 K": [0.75, 0.75, 0.79, 1.1]}, "seebeck_mass_in_electron_masses": {"300 K": [0.9, 0.89, 0.88, 1.4], "600 K": [0.93, 0.93, 0.95, 1.4], "900 K": [1.1, 1.1, 1.1, 1.5]}, "highest_power_factor_over_relaxation_time_1e10_W_per_m_K2_s": {"300 K": 6.4, "600 K": 19, "900 K": 36}, "doping_at_that_power_factor_per_cm3": {"300 K": 5e+19, "600 K": 1e+21, "900 K": 1e+21}, "seebeck_coefficient_at_that_power_factor_microvolt_per_K": {"300 K": 154, "600 K": 82, "900 K": 118}, "with_a_coefficient_of_at_least_100_microvolt_per_K": {"highest_power_factor_over_relaxation_time_1e10_W_per_m_K2_s": {"600 K": 17}, "doping_at_that_power_factor_per_cm3": {"600 K": 5e+20}, "seebeck_coefficient_at_that_power_factor_microvolt_per_K": {"600 K": 100}}, "gap_of_these_bands_eV": 0.95}, "ground_state": {"method": "r²SCAN+rVV10", "program": "dft", "energy_above_hull_meV_per_atom": 0, "magnetic_order": "none"}, "notes_on_the_results": {"notes": ["The bands are r²SCAN's, corrected by a fit to HSE06's own levels at 57 k-points. Near the edges the fit misses a point that is left out of it by about 5 meV, on average.", "The bands have a gap of 0.95 eV, against a gap of 0.62 eV in r²SCAN with spin–orbit coupling. HSE06 was made self-consistent on a thin k-mesh, which can widen a narrow gap by about 0.05 eV.", "Within 0.3 eV of their top, the valence bands have maxima at Γ (one valley), at the zone-boundary point k = (1, 0, 0) (one valley, 0.20 eV lower) and at a point near k = (1, 0.3, −0.5) (2 valleys, 0.30 eV lower). Here k is in the reciprocal axes of the conventional cell. Valleys with a barrier of under 15 meV between them count as one.", "The undoped crystal's own electrons and holes change the coefficient by 10 μV/K or more up to 10¹⁸ per cm³ at 900 K, and the second set's often at heavier doping and lower temperature too. Those values hang on the gap, and on giving electrons and holes the same relaxation time.", "The undoped values hang on the gap, and the coefficient above all on the assumption that electrons and holes have the same relaxation time. At 600 K they hold only for a perfect crystal, since a real one's defects can outnumber so few carriers. At 300 K the gap is too wide for the sums to give them.", "The highest power factor is sought among the dopings of 10¹⁷ to 10²¹ per cm³ that give the coefficient the carriers' own sign, and leave the Fermi level within 0.5 eV of the gap. At 600 and 900 K it is still rising at one of those limits. At 600 K its coefficient is under 100 μV/K in size, so the carriers' own conduction of heat would leave a poor thermoelectric."]}, "run_times": {"this_property": ["r²SCAN single point, 2 runs (6 atoms): 7 s (60 k-points) and 9 s (288 k-points) on 4 vCPUs (AMD EPYC).", "r²SCAN single point with band energies, 2 runs (6 atoms, 160 k-points): 8 s (bands at 11 k-points) and 19 s (bands at 214 k-points) on 4 vCPUs (AMD EPYC).", "r²SCAN+SOC single point with band energies, 8 runs (6 atoms, 135 k-points): from 9 s (bands at 13 k-points) to 31 s (bands at 151 k-points) on 16 vCPUs (Intel Xeon), summing to 2.3 min.", "Gaussian-process model of a hybrid's correction to the bands, 4 runs: 1 s each on 4 vCPUs (Intel Xeon), summing to 4 s.", "HSE06+SOC single point with band energies, 3 runs (6 atoms, 36 k-points, light settings): from 52 s to 3.1 min (both of those: bands at 13 k-points) on 16 vCPUs (Intel Xeon), summing to 5.2 min.", "BoltzTraP2, band interpolation and Boltzmann transport (6 atoms, 6 bands, 535 irreducible k-points): 7 s on 4 vCPUs (Intel Xeon).", "BoltzTraP2, band interpolation and search for valleys (6 atoms, 6 bands, 535 irreducible k-points): 5 s on 4 vCPUs (Intel Xeon).", "Together these used 2.1 vCPU-hours."]}}